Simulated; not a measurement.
{"formula": "La2TiVO6", "space_group": "P2_1/c", "property": "electronic permittivity and Born charges", "method": {"name": "HSE06 perturbation theory, with the ions held, on the structure from r²SCAN+U (U = 1.4 eV on Ti and 1 eV on V), in its magnetic order", "program": "dft", "known_error": "In our tests of HSE06 on 15 magnetic insulators, beside four in which it gave no value or didn't finish, the electronic permittivity was typically 6% from the measured one, and no crystal's mean error was much over 10%, except in two compounds of Eu, whose values were 20 and 51% too high."}, "notes": ["The indices and the reflectance, at normal incidence, hold well below the gap and above the vibrations, and the polarisability is by Clausius and Mossotti's relation. A single permittivity is a mean over directions, and the single index and the reflectance follow from the mean electronic permittivity. The principal indices are listed lowest first, and the birefringence is their spread.", "Tensors have x along a and y in the plane of a and b, and a Born tensor is that of the atom at its site's listed position, with a row for each direction of the field. An element's sites are numbered in the structure's order.", "The structure's stability wasn't tested in HSE06.", "The remaining notes are on the crystal's structure and ground state.", "In our tests on oxides, the gap in r²SCAN with a U missed measured ones by 0.5 eV on average, and was about as often too wide as too narrow.", "r²SCAN+U can choose the wrong magnetic order, or give one to a crystal that really has none."], "caution": "Some of these results are doubtful; see the notes after them.", "values": {"electronic_permittivity": 6.01, "refractive_index": 2.45, "principal_refractive_indices": [2.443, 2.451, 2.459], "birefringence": 0.015, "reflectance_below_the_gap": 0.177, "electronic_polarisability_Å3_per_formula_unit": 18.6, "electronic_permittivity_tensor": [[6.02, 0, -0.04], [0, 6.01, 0], [-0.04, 0, 6.0]], "born_charges_e": [{"site": "La", "mean": 4.34, "tensor": [[4.5, 0.29, -0.13], [0.19, 4.31, 0.12], [0.11, -0.07, 4.22]]}, {"site": "Ti", "mean": 6.02, "tensor": [[6.08, 0.29, -0.33], [-0.06, 5.94, 0.09], [0.14, 0.14, 6.02]]}, {"site": "V", "mean": 1.27, "tensor": [[1.31, -0.11, -0.22], [0.21, 1.24, 0], [0.3, 0.11, 1.27]]}, {"site": "O1", "mean": -2.67, "tensor": [[-2.6, 0.82, 0.35], [0.62, -3.24, -0.52], [0.11, -0.31, -2.16]]}, {"site": "O2", "mean": -2.65, "tensor": [[-3.16, -0.51, 0.32], [-0.75, -2.65, 0.19], [0.15, -0.02, -2.16]]}, {"site": "O3", "mean": -2.67, "tensor": [[-2.43, 0.21, -0.26], [0.22, -2.02, -0.11], [-0.58, -0.22, -3.56]]}]}, "structure": {"cell": {"a": 5.577, "b": 5.636, "c": 9.668, "beta": 125.15}, "sites": [["La", "4e", 0.2431, 0.0389, 0.7506], ["Ti", "2a", 0, 0, 0], ["V", "2d", 0.5, 0, 0.5], ["O", "4e", 0.1579, 0.2184, 0.4562], ["O", "4e", 0.2396, 0.7032, 0.4586], ["O", "4e", 0.3223, 0.0203, 0.2419]], "relaxed_in": "r²SCAN+U (U = 1.4 eV on Ti and 1 eV on V)", "starting_structure": "a calculated one from the Alexandria database"}, "ground_state": {"method": "r²SCAN+U", "program": "dft", "energy_above_hull_meV_per_atom": 0, "magnetic_order": "antiferromagnetic"}, "notes_on_the_results": {"notes": ["Where the gap without exact exchange is narrow or closed, as it is here, HSE06's electronic permittivity can be far off.", "The remaining notes are on the crystal's structure and ground state.", "The lowest calculated mixture of competing phases rests on the fitted energy of V, with which that metal's compounds are usually off by 0.1 eV for each of its atoms, and seldom by over 0.3. Alloys and other metal-rich compounds of V are left out in r²SCAN+U, and one of them might lower the mixture."]}, "run_times": {"this_property": ["HSE06 single point (20 atoms, 36 k-points, spin-polarised): 51 s on 16 vCPUs (AMD EPYC).", "HSE06 DFPT permittivity and Born charges with their ground state (20 atoms, 36 k-points, further k-points of its own for the field's response, spin-polarised): 9.2 min on 32 vCPUs (AMD EPYC).", "Together these used 5.1 vCPU-hours."]}}